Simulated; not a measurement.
{"formula": "GaAs", "space_group": "Pa-3", "property": "electric field gradients and quadrupole couplings", "method": {"name": "r²SCAN", "program": "dft", "known_error": "In our tests on 74 crystals, 83 quadrupole couplings of various elements lay typically 10% from the measured ones, and within 25% four times in five, though small ones can be far off."}, "notes": ["The gradients are for atoms at rest. Vzz is the tensor's principal value of largest size. A coupling is the size of eQVzz/h, for the isotope's tabulated quadrupole moment Q (Stone, IAEA, INDC(NDS)-0833, 2021)."], "caution": "Some of these results are doubtful; see the notes after them.", "structure": {"cell": {"a": 6.961}, "sites": [["Ga", "8c", 0.1573, 0.1573, 0.1573], ["As", "8c", 0.3574, 0.3574, 0.3574]], "relaxed_in": "r²SCAN", "starting_structure": "a calculated one from the Open Quantum Materials Database"}, "values": {"sites": {"Ga": {"Vzz_1e21_V_per_m2": -2.57, "asymmetry": 0.0, "isotope": "69Ga", "quadrupole_coupling_size_MHz": 10.6, "highest_NQR_line_MHz": 5.31}, "As": {"Vzz_1e21_V_per_m2": -7.51, "asymmetry": 0.0, "Vzz_axis": "along ⟨111⟩ (towards a neighbouring Ga)", "isotope": "75As", "quadrupole_coupling_size_MHz": 56.5, "highest_NQR_line_MHz": 28.2}}}, "ground_state": {"method": "r²SCAN", "program": "dft", "energy_above_hull_meV_per_atom": 164, "magnetic_order": "none"}, "notes_on_the_results": {"notes": ["Among the atoms of As, Vzz lies along 4 different directions.", "By Löwdin's projections, As's p orbital along the axis of Vzz holds 1.24 electrons, and the two across it 1.17 each on average. These counts move charge from anions to cations, so they compare only between sites with like neighbours, and to about 0.03 electron. In our tests an imbalance of under 0.2 electron followed the gradient poorly.", "At Ga, a coarser mesh of k-points may change the gradient by up to a quarter, or by 0.04 × 10²¹ V/m² where it is small.", "The remaining notes are on the crystal's structure and ground state.", "The crystal lies 164 meV per atom above another structure of this formula, a measured one (COD 9008845) in space group F-43m.", "The ground state's bands, in r²SCAN, touch or overlap only slightly, and that functional can close a real gap."]}, "run_times": {"this_property": ["r²SCAN single point with electric field gradients (16 atoms, 9×9×9 k-mesh): 7 s on 16 vCPUs (AMD EPYC).", "r²SCAN single point with electric field gradients (16 atoms, 250 k-points): 19 s on 4 vCPUs (AMD EPYC).", "r²SCAN single point (16 atoms, 250 k-points): 20 s on 4 vCPUs (AMD EPYC).", "Together these used 4.5 vCPU-minutes."]}}